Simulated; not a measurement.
{"formula": "NaPF6", "space_group": "Fm-3m", "property": "effective masses", "method": {"name": "r²SCAN without spin–orbit coupling or phonons, as the bare bands' conductivity masses, averaged over each edge's carriers at 300 K", "program": "The DFT code and BoltzTraP2 26.3.1", "known_error": "We have no test on bands as narrow as its holes', whose masses depend strongly on the functional, and whose real carriers often hop as small polarons, while in our tests the electrons' masses of 12 semiconductors were 8% off HSE06's."}, "notes": ["The distance to the next band is the least at one k-point, among the states within 0.1 eV of the edge.", "The remaining notes are on the crystal's structure and ground state.", "A real form can lie above another if it is made at high pressure or temperature. DFT can also misrank two forms, as r²SCAN puts rutile above anatase, and hcp Co above bcc.", "The gap of a halide in r²SCAN is typically 25 to 35% too narrow, by our tests."], "caution": "The crystal's structure or ground state is in some doubt; see the notes after the results.", "values": {"electron_mass_mₑ": 0.66, "electron_density_of_states_mass_mₑ": 0.65, "effective_density_of_conduction_states_at_300_K_per_cm3": 1.3e+19, "conduction_bottom_at": "Γ", "distance_to_the_next_conduction_band_eV": 3.25, "hole_mass_mₑ": 9.3, "hole_density_of_states_mass_mₑ": 28, "effective_density_of_valence_states_at_300_K_per_cm3": 3.8e+21, "valence_top_at": "Γ", "distance_to_the_next_valence_band_eV": 0.0}, "structure": {"cell": {"a": 7.759}, "sites": [["Na", "4a", 0, 0, 0], ["P", "4b", 0.5, 0.5, 0.5], ["F", "24e", 0.292, 0, 0]], "relaxed_in": "r²SCAN", "starting_structure": "a measured one from the Crystallography Open Database"}, "ground_state": {"method": "r²SCAN", "program": "dft", "energy_above_hull_meV_per_atom": 8, "magnetic_order": "none"}, "notes_on_the_results": {"notes": ["Three bands meet at the valence top.", "The remaining notes are on the crystal's structure and ground state.", "Its volume ends 6% larger than in the measured structure from which it began, which is beyond the usual error.", "The crystal lies 8 meV per atom above another structure of this formula, one built by analogy with a form of NaAsF₆, in space group R-3."]}, "run_times": {"this_property": ["r²SCAN single point with band energies, 4 runs (8 atoms, 5×5×5 k-mesh): from 5 s (bands at 22 k-points) to 10 s (bands at 118 k-points) on 4 vCPUs (AMD EPYC), summing to 25 s.", "r²SCAN single point with band energies, 2 runs (8 atoms, 5×5×5 k-mesh, bands at 320 k-points): 6 to 8 s each on 16 vCPUs (AMD EPYC).", "BoltzTraP2, band interpolation and Boltzmann transport (8 atoms, 4 bands, 157 irreducible k-points): 4 s on 4 vCPUs (AMD EPYC).", "Together these used 5.7 vCPU-minutes."]}}